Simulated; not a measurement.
{"formula": "Th2Fe17", "space_group": "R-3m", "property": "optical response and colour of a metal", "method": {"name": "r²SCAN", "program": "dft", "known_error": "In our tests on 21 metals, its reflectance near 633 nm missed the measured one by 4 percentage points in the median, but by 19 to 28 in copper, TiN and AuAl₂, and in an earlier test by 38 in VN."}, "notes": ["The spectrum is that of independent particles, without local fields or spin–orbit coupling. The free electrons' damping isn't calculated, but taken as 0.1 eV. The transitions between bands are smeared by 0.1 eV, and their lifetimes, which would smooth peaks and dips, are left out.", "A reflectance is a flat surface's at normal incidence, and the colour is that of its mirror reflection in daylight. They and ε are means over polarisations. The film is free-standing and has that mean ε, and the sunlight is AM1.5G. The sphere is far smaller than the wavelength, and a value for a range is a mean over photon energy.", "These are the figures of the magnetic order that is given, and can change much with that order. The plasma energy and colour can be far off if the moments are false.", "The lowest plasmon is taken as the first energy at which ε₁ rises through zero with an ε₂ under 2, or under 5 if that zero is sharp. The strongest peak of energy loss can lie far higher. Over 8 eV ε₁ often grazes zero, so the plasmon can be many eV wide, and another zero could have counted. Its energy hasn't been tested against measurement.", "The remaining notes are on the crystal's structure and ground state.", "r²SCAN puts the magnetic metals Cr, Fe and Co too low in energy beside many of their compounds, so one that has been made can seem unstable, most of all where that element is among its competing phases.", "r²SCAN can give a metal moments that are too large, or that the real one lacks, and can choose the wrong order."], "structure": {"cell": {"a": 8.563, "c": 12.672}, "sites": [["Th", "6c", 0, 0, 0.3381], ["Fe", "6c", 0, 0, 0.0942], ["Fe", "9d", 0.5, 0, 0.5], ["Fe", "18f", 0.2914, 0, 0], ["Fe", "18h", 0.1652, 0.8348, 0.1736]], "relaxed_in": "r²SCAN", "starting_structure": "a measured one from the Crystallography Open Database"}, "values": {"unscreened_plasma_energy_of_free_electrons_eV": 3.05, "least_unscreened_plasma_energy_over_polarisations_eV": 2.96, "polarisation_of_plasmon_and_onset": "none, as they are those of the mean ε", "lowest_plasmon_eV": 9.16, "interband_onset_eV": null, "reflectance_percent": {"450 nm": 53, "550 nm": 56, "633 nm": 57, "650 nm": 57}, "permittivity_at_633_nm": {"ε1": 0.15, "ε2": 24}, "interband_ε2": {"0.5 eV": 84, "0.75 eV": 59, "1 eV": 39, "1.25 eV": 30, "1.5 eV": 25, "2 eV": 24, "3 eV": 18, "5 eV": 7.3}, "colour_CIELAB": {"L*": 79, "a*": 0, "b*": 3, "C*": 3}, "sunlight_absorbed_by_an_opaque_piece_percent": 40, "daylight_through_a_10_nm_film_percent": 20, "width_of_hyperbolic_range_eV": 0.0, "absorption_of_a_small_sphere_in_water_um2_per_um3": {"400 to 700 nm": 13, "700 to 1350 nm": 4.9}, "mean_interband_ε2_from_800_to_2500_nm": 44}, "ground_state": {"method": "r²SCAN", "program": "dft", "energy_above_hull_meV_per_atom": 13, "magnetic_order": "ferromagnetic"}, "notes_on_the_results": {"notes": ["The free electrons' plasma energy is 3.05 eV (3.1 across c and 3.0 along c). The mean ε₁ first rises through zero at 1.47 eV, but with an ε₂ of 26 that is too damped to count as a plasmon. The lowest zero that is sharp, or has little loss, is the plasmon at 9.16 eV.", "The mean ε₂ of the transitions between bands is already over 1 at 0.3 eV, the lowest energy that is looked at, so no onset is given. A clear window, in which it stays under 1 just above the plasmon, is looked for only where the plasmon lies under 5 eV.", "At 633 nm, by axis, ε is 1.2 + 24i across c and −1.9 + 25i along c. Depending on the polarisation, it reflects 56% across c and 59% along c, a contrast of 3 points.", "The absorption of a small sphere of it in water has no strong, clear peak between 0.5 and 5 eV, but rises to 71 μm² per μm³ by 5 eV. The sphere's plasmon needs ε₁ near −3.5 and a small ε₂.", "From 1.82 eV to 2.82 eV, ε₁ is negative for one polarisation and positive for another, and that is the widest of several such stretches. But to count as hyperbolic it has to be larger in size than ε₂ in both, and no such range is 0.05 eV wide. Within that stretch it comes nearest at 1.92 eV, where ε is 1.3 + 25i across c and −1.5 + 26i along c."]}, "run_times": {"this_property": ["r²SCAN single point with independent-particle optics (19 atoms, 400 k-points, 363 bands, k·p interpolation between the k-points, spin-polarised): 4.4 min on 16 vCPUs (AMD EPYC)."]}}